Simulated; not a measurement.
{"material": "amorphous Si₂Ta₂O₉ on Si", "family": "amorphous insulators on silicon, germanium and other cubic channels", "design": {"channel": "Si", "host": "Ta", "guest": "Si", "share": 0.5, "nitrogen": 0}, "what": "band alignment of amorphous Si₂Ta₂O₉ and Si(001), as the mean of 10 stacks", "method": "A stack is periodic, with two abrupt interfaces on Si(001), and has no native oxide, interlayer, hydrogen or fixed charge. The insulator has just enough extra anions to take the electrons of the faces' cut bonds. The insulator was melted and quenched between the faces by the learned potential PET-MAD, with every mass set to 25 u, under restraints that keep the channel whole, its back bonds free of anions, the anions apart and the film unpolarised. Then r²SCAN relaxed it for up to about eight steps at one k-point, with the channel's inner planes held, and lined up the two sides by the potentials at their atoms. The insulator's edges are medians over 6 cells of the glass alone, which PET-MAD quenched and r²SCAN relaxed. They are from PBE0 with 1/ε∞ of exact exchange, in one snapshot of PET-MAD's zero-point and 300 K vibrations. The channel's edges are HSE06's at r²SCAN's lattice, with the valence edge raised as spin–orbit coupling raises r²SCAN's. The code is our DFT code, but for the channel's lattice and spin–orbit shift and the glass's ε∞, which are VASP's. The optical permittivity is from r²SCAN in VASP.", "check_against_measurements": {"summary": "This method failed its check, against internal photoemission from one group on 12 channels and photoemission from seven groups on silicon. Between channels, a change in the insulator's conduction edge over the channel's valence edge was 0.68 eV off (root mean square), where 0.5 was allowed and predicting no change gives 0.70. A change of insulator was 0.69 eV off for electrons, against 0.64, and 0.87 for holes, against 0.92. Without silica, both were about twice as far off as predicting no change. Against internal photoemission, the conduction edges of insulators other than silica lay 0.5 eV too low on silicon, on average, and 0.5 eV too high on germanium. Barriers for holes were 0.7 eV too high on average, and Al₂O₃'s and HfO₂'s on silicon 0.9 to 2.3 eV too high. Nine of the alloy channels weren't compared, SiGe among them. The channel's gap, which the barrier for electrons subtracts, is unchecked, as are the density, the permittivity and the bonds.", "properties": {}}, "caveats": ["The potential feels no long-range field, and it sets where the ions near the interface end up, and so the interface's dipole. Melting eight pairs again in r²SCAN moved their mean barriers by up to 0.7 eV, and the standard errors leave that out.", "A stack has a gap if r²SCAN gives it over 0.3 eV at its one k-point. The others are averaged in, and the mean is unsound if they are the majority.", "By our own rule, a cell is partly crystallised if its cations' strongest Bragg peak is over half a perfect crystal's. Glassy ones have 0.15 to 0.4 of it, and some lie between.", "The hybrid's gaps of these glasses can miss those of real films by about 2 eV either way. Silica's is 9.9 eV against a measured 8.9 (Afanas'ev and Stesmans, 2000)."], "against_photoemission": "This very pair wasn't compared. In the check's Si₀.₆Hf₀.₄O₂ on Si, the insulator's conduction edge over the channel's valence edge is 0.28 eV above one group's measured value, and the barrier for holes is 1.22 eV above one group's measured value. In the check's SiO₂ on Si, the insulator's conduction edge over the channel's valence edge is 0.11 eV below the median of 3 series of measurements (whose values span 0.2 eV), and the barrier for holes is 1.13 eV above the median of 5 series of measurements (whose values span 0.5 eV). In the check's Ta₂O₅ on Si, the barrier for holes is 0.53 eV above one group's measured value. This design may miss by another amount.", "percent_of_stacks_with_a_gap": 60.0, "channel_gap_ev": 1.117, "values": {"electron_barrier_ev": 0.954, "hole_barrier_ev": 4.686, "insulator_gap_ev": 6.757, "density_g_cm3": 4.57, "optical_permittivity": 2.94}, "standard_errors_of_sampling": {"electron_barrier_ev": 0.198, "hole_barrier_ev": 0.206, "insulator_gap_ev": 0.165, "density_g_cm3": 0.097, "optical_permittivity": 0.047}, "standard_deviation_between_stacks_ev": 0.537, "with_the_glass_edges_from": {"r2scan": {"electron_barrier_ev": -0.029, "hole_barrier_ev": 3.146}, "hse06": {"electron_barrier_ev": 0.334, "hole_barrier_ev": 3.903}, "dielectric_dependent_pbe0_at_rest": {"electron_barrier_ev": 0.994, "hole_barrier_ev": 4.921}}, "partly_crystallised_but_counted_with_the_rest": {"stacks": "0 of 10", "cells_of_the_glass": "0 of 6"}, "definitions": "The barrier for holes is the channel's valence edge less the insulator's, and that for electrons is the insulator's conduction edge less the channel's. By our own rule, the glass's valence edge passes over one filled level for every 20 anions, which in oxides usually puts it 0.2 to 0.7 eV under the highest, and with nitrogen can put it further. Its conduction edge passes over up to as many empty levels that are spread over fewer than ten atoms.", "run_times": ["r²SCAN and HSE06 on the channel's crystal in our DFT code (8 atoms): 26 s on 16 vCPUs (Intel Xeon).", "melt, quench and vibrations of the glass with PET-MAD, 6 runs (104 atoms): 1,718 to 2,191 s each on 4 vCPUs (AMD EPYC).", "r²SCAN relaxation of the glass in our DFT code, 6 runs (104 atoms): 182 to 539 s each on 16 vCPUs (AMD EPYC, Intel Xeon).", "levels of the glass in our DFT code, once with HSE06 and twice with dielectric-dependent PBE0, 6 runs (104 atoms): 229 to 577 s each on 16 vCPUs (AMD EPYC, Intel Xeon).", "melt and quench of the insulator on the channel with PET-MAD, 10 runs (221 atoms): 618 to 1,160 s each on 16 vCPUs (AMD EPYC, Intel Xeon).", "r²SCAN relaxation of the stack in our DFT code, 10 runs (221 atoms): 90 to 298 s each on 16 vCPUs (AMD EPYC, Intel Xeon)."]}